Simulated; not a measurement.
{"formula": "Ti4CoGa", "space_group": "P4/mcc", "property": "magnetic ground state among collinear orders", "method": {"name": "r²SCAN", "program": "dft", "known_error": "On metals with no moment on V to Ni or in an f shell in our tests, it told rightly whether a magnet has a net moment or is an antiferromagnet in 4 of 7, gave moments to 7 of 18 that have no magnetic order, and made weak magnets' moments several times too large. Its competing phases and elements may have used any of our builds. Put on one zero, their energies agreed within 0.13 meV per atom in nine of ten, but about one magnetic run in fifty ended in another state."}, "notes": ["The moments are spins alone, and a site's is that within a sphere whose radius is about 0.4 of its atom's shortest bond.", "The polarisation is averaged over about 0.1 eV.", "Moments that are too large can reverse the polarisation's sign, as they do in iron.", "r²SCAN puts the magnetic metals Cr, Fe and Co too low in energy beside many of their compounds, so one that has been made can seem unstable, most of all where that element is among its competing phases.", "In our tests r²SCAN made most magnetic metals' net moments too large, a few by over half. A weak moment can be several times too large, and even a large one may not be real."], "caution": "Some of these results are doubtful; see the notes after them.", "values": {"magnetic_order": "ferrimagnetic", "kind_of_order_is_decided_in_this_method": false, "net_moment_μB_per_formula_unit": 0.86, "magnetisation_T": 0.11, "site_moments_μB": {"Ti": [0.29, 0.26, -0.24], "Co": [0.02, -0.12]}, "spin_polarisation_at_fermi_level_percent": 0, "list_of_orders": [{"order": "spins opposed in all of the Ti–Ti pairs at 2.97 Å and none at 5.09 Å", "energy_meV_per_magnetic_atom": -4.6}, {"order": "spins opposed in all of the Ti–Ti pairs at 5.09 Å (0.2 μB on only half of the Ti)", "energy_meV_per_magnetic_atom": -1.0}, {"order": "no moments", "energy_meV_per_magnetic_atom": 0}, {"order": "parallel spins", "energy_meV_per_magnetic_atom": 1.3}]}, "structure": {"cell": {"a": 6.086, "c": 5.097}, "sites": [["Ti", "8m", 0.1449, 0.3239, 0], ["Co", "2a", 0, 0, 0.25], ["Ga", "2c", 0.5, 0.5, 0.25]], "relaxed_in": "r²SCAN", "starting_structure": "a calculated one from the Alexandria database"}, "ground_state": {"method": "r²SCAN", "program": "dft", "energy_above_hull_meV_per_atom": 108}, "notes_on_the_results": {"notes": ["By their coarse meshes of k-points, the list's energies can be several meV off.", "The magnetic order is undecided, since the lowest states are too close to rank with confidence. One of them has no moments, and the values are for another. Spins are parallel out to 2.78 Å, and opposed in half of the Ti–Ti pairs at 2.98 Å and in none at 3.05 Å. DFT often gives a metal weak moments that the real one lacks, so this one's may not be real.", "This is the lowest state found from seven collinear starts. The list's distances and energies, per Ti, are from rougher runs with fewer k-points, on the structure relaxed from parallel spins. The order that ends lowest has half at 2.97 Å and half at 5.09 Å opposed. With the two compared states relaxed and with the full k-points, this state lies 3.5 meV per Ti below the state without moments.", "In its magnetic order, a distortion shifts atoms by up to 0.02 Å, which is averaged out in the structure that is given."]}}